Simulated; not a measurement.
{"formula": "SrTiF6", "space_group": "R-3m", "property": "band gap under pressure", "method": {"name": "r²SCAN, from cells of slightly less and more volume with the shape and atoms relaxed, at 0 K", "program": "dft", "known_error": "In our tests of r²SCAN on nine mostly stiff crystals without moments, the gap's dE/d ln V was on average 1.0 eV from the measured one and its dE/dP 7 meV per GPa, though a soft crystal's error per GPa can be many times that."}, "notes": ["The remaining notes are on the crystal's structure and ground state.", "The gap of a halide in r²SCAN is typically 25 to 35% too narrow, by our tests."], "caution": "Some of these results are doubtful; see the notes after them.", "values": {"gap_slope_with_pressure_meV_per_GPa": 1.0, "gap_slope_with_log_volume_eV": -0.07, "least_direct_gap_slope_with_log_volume_eV": -0.22, "hydrostatic_bulk_modulus_GPa": 67.5}, "structure": {"cell": {"a": 7.158, "c": 6.984}, "sites": [["Sr", "3a", 0, 0, 0], ["Ti", "3b", 0, 0, 0.5], ["F", "18h", 0.1197, 0.8803, 0.6623]], "relaxed_in": "r²SCAN", "starting_structure": "a calculated one from the Alexandria database"}, "ground_state": {"method": "r²SCAN", "program": "dft", "energy_above_hull_meV_per_atom": 0, "band_gap_eV": 4.91, "magnetic_order": "none"}, "notes_on_the_results": {"notes": ["With 2% less and more volume (steps of 0.02 in ln V), and the shape and atoms relaxed, the pressure changes by +1.44 and −1.26 GPa, which is a bulk modulus of 67.5 GPa. Each 1% of volume changes a by 0.33% and c by 0.33%.", "The r²SCAN gap changes by +3 meV when squeezed and by 0 meV when stretched, so dE/d ln V is −0.07 eV and dE/dP is 1.0 meV per GPa. The two sides differ, so that slope is rough.", "The least direct gap changes by +6 meV when squeezed and by −3 meV when stretched, so its dE/d ln V is −0.22 eV and its dE/dP is 3.3 meV per GPa. The two sides differ, so that slope is rough.", "A slope of under 1 eV in the volume is within the method's error, so even its sign is unsure."]}, "run_times": {"this_property": ["r²SCAN relaxation in a fixed cell, 2 runs (8 atoms, 432 k-points): 6 s (1 step) and 7 s (3 steps) on 4 vCPUs (AMD EPYC).", "r²SCAN relaxation in a fixed cell, 3 runs (8 atoms, 432 k-points): from 4 s (3 steps) to 5 s (1 step) on 16 vCPUs, summing to 13 s.", "r²SCAN single point with band energies, 3 runs (8 atoms, 100 k-points, bands at 28 k-points): 4 to 5 s each on 4 vCPUs (AMD EPYC), summing to 14 s.", "Together these used 5.3 vCPU-minutes."]}}